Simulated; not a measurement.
{"formula": "CaUF6", "space_group": "Fm-3m", "property": "Bader charges", "method": {"name": "r²SCAN+U (U = 1 eV on uranium), with Bader's analysis of the density", "program": "our DFT code", "known_error": "In our tests on over 100 crystals, our DFT code's and VASP's mean charges of an element differed by 0.01 e in the median, and by about 0.3 e at most, in perchlorates, where our DFT code's match a calculation with all the electrons."}, "notes": ["A Bader charge is not an oxidation state: in a salt it's usually smaller, and in an alloy it also counts how the atoms share the space.", "Our own script averages the atoms' charges, and gives any maximum of the density on a bond between two like atoms of a non-metal or metalloid to those atoms.", "The values leave out spin–orbit coupling.", "The remaining notes are on the crystal's structure and ground state.", "The ground state's moments on uranium are the spins alone, without the orbital moments that spin–orbit coupling brings. The real moments on uranium, and their order, may be quite different, or they may vanish.", "An order of f orbitals can distort a crystal far more here than it really does.", "In our tests on UO₂, CeO₂ and CeF₃, the gap in r²SCAN+U was about 1 to 3 eV too narrow (against the measured gaps in Chen and Kaltsoyannis, J. Phys. Chem. C 126, 11426, 2022; Lukens et al., Chemical Science, 2023; and Itoh et al., Journal of Luminescence, 2009).", "With spin–orbit coupling a gap in r²SCAN+U is usually too narrow, so it needn't be nearer the real one than the gap without.", "r²SCAN+U can choose the wrong magnetic order, or give one to a crystal that really has none."], "caution": "The crystal's structure or ground state is in some doubt; see the notes after the results.", "values": {"mean_charges_e": {"Ca": 1.72, "U": 2.89, "F": -0.77}, "mean_basin_volumes_Å3": {"Ca": 12.0, "U": 17.8, "F": 18.4}}, "structure": {"cell": {"a": 8.884}, "sites": [["Ca", "4a", 0, 0, 0], ["U", "4b", 0.5, 0.5, 0.5], ["F", "24e", 0.2536, 0, 0]], "relaxed_in": "r²SCAN+U (U = 1 eV on uranium)", "starting_structure": "a calculated one from the Alexandria database"}, "ground_state": {"method": "r²SCAN+U", "program": "our DFT code", "energy_above_hull_meV_per_atom": 103, "magnetic_order": "ferromagnetic", "kind_of_order_is_decided_in_this_method": false}, "notes_on_the_results": {"notes": ["The basins leave out 20% of the cell, where the density is under 0.001 electrons per bohr³.", "The remaining notes are on the crystal's structure and ground state.", "The crystal lies 103 meV per atom above another structure of this formula, one from our own calculations in space group Pmn2_1.", "The magnetic order is undecided, since the lowest states are too close to rank with confidence.", "An order of the f orbitals strains the crystal by up to 1.9% and shifts atoms by up to 0.02 Å, which is averaged out in the structure that is given."]}, "run_times": {"this_property": ["Our DFT code, r²SCAN+U single point with Bader charges (8 atoms, 6×6×6 k-mesh, spin-polarised): 35 s on 4 vCPUs (Intel Xeon)."]}}